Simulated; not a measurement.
{"formula": "MgHf3Ru2", "space_group": "P4/mmm", "property": "optical response and colour of a metal", "method": {"name": "r²SCAN", "program": "dft", "known_error": "In our tests on 21 metals, its reflectance near 633 nm missed the measured one by 4 percentage points in the median, but by 19 to 28 in copper, TiN and AuAl₂, and in an earlier test by 38 in VN."}, "notes": ["The spectrum is that of independent particles, without local fields or spin–orbit coupling. The free electrons' damping isn't calculated, but taken as 0.1 eV. The transitions between bands are smeared by 0.1 eV, and their lifetimes, which would smooth peaks and dips, are left out.", "A reflectance is a flat surface's at normal incidence, and the colour is that of its mirror reflection in daylight. They and ε are means over polarisations. The film is free-standing and has that mean ε, and the sunlight is AM1.5G. The sphere is far smaller than the wavelength, and a value for a range is a mean over photon energy.", "The lowest plasmon is taken as the first energy at which ε₁ rises through zero with an ε₂ under 2, or under 5 if that zero is sharp. The strongest peak of energy loss can lie far higher. Over 8 eV ε₁ often grazes zero, so the plasmon can be many eV wide, and another zero could have counted. Its energy hasn't been tested against measurement."], "structure": {"cell": {"a": 3.261, "c": 10.223}, "sites": [["Mg", "1a", 0, 0, 0], ["Hf", "1d", 0.5, 0.5, 0.5], ["Hf", "2h", 0.5, 0.5, 0.1875], ["Ru", "2g", 0, 0, 0.3406]], "relaxed_in": "r²SCAN", "starting_structure": "a calculated one from the Alexandria database"}, "values": {"unscreened_plasma_energy_of_free_electrons_eV": 2.51, "polarisation_of_plasmon_and_onset": "none, as they are those of the mean ε", "lowest_plasmon_eV": 13.03, "interband_onset_eV": null, "reflectance_percent": {"450 nm": 49, "550 nm": 58, "633 nm": 60, "650 nm": 61}, "permittivity_at_633_nm": {"ε1": -0.71, "ε2": 30}, "interband_ε2": {"0.5 eV": 38, "0.75 eV": 35, "1 eV": 30, "1.25 eV": 33, "1.5 eV": 33, "2 eV": 28, "3 eV": 13, "5 eV": 12}, "plasmonic_quality_−ε1/ε2_at_633_nm": 0.02, "colour_CIELAB": {"L*": 80, "a*": 0, "b*": 8, "C*": 8}, "sunlight_absorbed_by_an_opaque_piece_percent": 44, "daylight_through_a_10_nm_film_percent": 20, "width_of_hyperbolic_range_eV": 0.0, "absorption_of_a_small_sphere_in_water_um2_per_um3": {"400 to 700 nm": 14, "700 to 1350 nm": 3.2}, "mean_interband_ε2_from_800_to_2500_nm": 33}, "ground_state": {"method": "r²SCAN", "program": "dft", "energy_above_hull_meV_per_atom": 98, "magnetic_order": "none"}, "notes_on_the_results": {"notes": ["The free electrons' plasma energy is 2.51 eV (2.5 across c and 2.6 along c). The mean ε₁ first rises through zero at 0.37 eV, but with an ε₂ of 55 that is too damped to count as a plasmon. The lowest zero that is sharp, or has little loss, is the plasmon at 13.03 eV.", "Up to 8 eV, the mean ε₂ of the transitions between bands has local peaks of 36 at 1.7 eV and 17 at 4.3 eV. It is already over 1 at 0.3 eV, the lowest energy that is looked at, so no onset is given. A clear window, in which it stays under 1 just above the plasmon, is looked for only where the plasmon lies under 5 eV.", "At 633 nm, by axis, ε is 2.6 + 29i across c and −7.3 + 31i along c. Depending on the polarisation, it reflects 58% across c and 65% along c, a contrast of 7 points.", "Between 0.5 and 5 eV, a small sphere of it in water absorbs with its most prominent peak at 3.12 eV, where its cross-section for each volume is 23 μm² per μm³ and ε is 1.2 + 9.3i for the polarisation that absorbs most. By 5 eV that cross-section has risen further, to 46. The sphere's plasmon needs ε₁ near −3.5 and a small ε₂.", "From 2.39 eV to 3.04 eV, ε₁ is negative for one polarisation and positive for another, and that is the widest of several such stretches. But to count as hyperbolic it has to be larger in size than ε₂ in both, and no such range is 0.05 eV wide. Within that stretch it comes nearest at 2.72 eV, where ε is 3.3 + 16i across c and −3.5 + 12i along c."]}, "run_times": {"this_property": ["r²SCAN single point with independent-particle optics (6 atoms, 588 k-points, 147-point k-mesh for the optics, 119 bands, k·p interpolation between the k-points): 50 s on 4 vCPUs (Intel Xeon)."]}}